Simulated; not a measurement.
{"formula": "CuZn2InS4", "space_group": "I-42m", "property": "point defect", "of": {"defect": "S vacancy"}, "method": {"name": "DD-RSH-CAM supercell at one k-point, with the atoms held where r²SCAN left them after a search in PBEsol, and corrected for its size", "program": "VASP 6.6.1, with our DFT code for the band gap and the permittivities, our DFT code for the step to the valence-band top, and pydefect 0.10.1 for the correction", "known_error": "Seven anion vacancies' levels were 0.2 eV from measured ones on average. Any check of this hybrid's levels against measurement, here or in the notes, used r²SCAN's step from the supercell's highest filled level to the valence-band top. None was repeated with the hybrid's own step, which is used here. That step is calculated in our DFT code, and is taken to be the same in VASP."}, "notes": ["Charges from +2 to −2 were calculated, in a supercell of 48 atoms whose images lie 10.2 Å apart. There, at one mean-value k-point, away from Γ, VASP relaxed 13 defect structures with PBEsol, and then, with r²SCAN, the best at each charge that the defect held. A relaxation stops, often at its first step in the second functional, once it is predicted to gain under 4 meV more in the first or 8 meV in the second, and that gain is counted. One that runs out of steps may have up to 50 meV left. The size correction (after Kumagai and Oba) uses a static permittivity of 9.5 to 9.8 by axis.", "The remaining notes are on the crystal's structure and ground state.", "r²SCAN puts Cu's and Ag's filled d levels too high, so such a compound's gap is typically 0.6 to 1.1 eV too narrow, and can close."], "values": {"host_band_gap_eV": 2.71, "stable_charges": [2, 0], "transition_levels": [{"charges": "+2/0", "above_valence_band_eV": 0.91, "below_conduction_band_eV": 1.8}]}, "structure": {"cell": {"a": 5.454, "c": 10.958}, "sites": [["Cu", "2a", 0, 0, 0], ["Zn", "4d", 0, 0.5, 0.25], ["In", "2b", 0, 0, 0.5], ["S", "8i", 0.2362, 0.2362, 0.1286]], "relaxed_in": "r²SCAN", "starting_structure": "a calculated one from the Materials Project"}, "ground_state": {"method": "r²SCAN", "program": "our DFT code", "energy_above_hull_meV_per_atom": 5, "magnetic_order": "none"}, "notes_on_the_results": {"notes": ["VASP then ran DD-RSH-CAM on five of the defect's structures and on the perfect cell, with the atoms held. Those are the states that were stable in r²SCAN or might become so, and the hybrid hasn't tested any other charge. The valence-band top is the perfect cell's highest level, moved by DD-RSH-CAM's own step from its k-point to the true top, and the gap of 2.7 eV is DD-RSH-CAM's by our DFT code. The step from the perfect cell's highest filled level to the valence-band top is 0.29 eV, by two DD-RSH-CAM runs in our DFT code on r²SCAN's structures: the perfect supercell at its one k-point, and the crystal's own cell on a k-mesh. Having only one k-point shifts that level, usually downwards through the exact exchange, and counting the step from it cancels that error. DD-RSH-CAM's share of exact exchange falls from 100% at short range to 15% at long range, which is the inverse of the crystal's electronic permittivity, and is half way between at 0.4 Å. In our tests DD-RSH-CAM gives Cu₂O its measured gap, but makes those of CuCl, CuBr and CuI 0.5 to 0.8 eV too wide.", "As the Fermi level rises through the gap, the defect's charge goes from +2 to 0. (+2/0) lies 0.91 eV above the valence-band top and 1.80 eV below the conduction-band bottom. It takes more than one electron at once (negative U), and there the charge +1 lies 0.17 eV higher. No negative state was found to be stable in the gap (though the crossing (0/−1) lies only 0.17 eV inside the conduction band).", "Counting from the valence-band top, the study from r²SCAN's energies, in HSE06's gap of 2.0 eV, has (+2/0) at 0.53 eV. That puts (+2/0) 1.51 eV below HSE06's conduction-band bottom.", "At a charge of +2, its nearest Cu (at first 2.30 Å away) moves about 0.55 Å outwards, its 2 nearest Zn (at first 2.34 Å away) move about 0.6 Å outwards, and its nearest In (at first 2.48 Å away) moves about 0.65 Å outwards. At a charge of 0, its nearest Cu (at first 2.30 Å away) moves about 0.5 Å outwards, its 2 nearest Zn (at first 2.34 Å away) move by up to 0.4 Å outwards and 0.2 Å inwards, and its nearest In (at first 2.48 Å away) moves about 0.7 Å inwards."]}, "run_times": {"this_property": ["Our DFT code, r²SCAN DFPT permittivity and Born charges with their ground state (8 atoms, 147 k-points, further k-points of its own for the field's response): 15 s on 16 vCPUs (AMD EPYC).", "Our DFT code, RPA@r²SCAN dielectric matrix at one q-point with its ground state (8 atoms, 4 k-points, 680 empty bands, 150 eV screening cutoff): 13 s on 16 vCPUs (Intel Xeon).", "Our DFT code, DD-RSH-CAM single point (8 atoms, 5×5×5 k-mesh): 51 s on 16 vCPUs (AMD EPYC).", "Our DFT code, r²SCAN single point (8 atoms, 75 k-points): 5 s on 4 vCPUs (Intel Xeon 6975P-C).", "Our DFT code, HSE06 single point (8 atoms, 5×5×5 k-mesh): 33 s on 16 vCPUs (AMD EPYC).", "Our DFT code, r²SCAN single point with band energies (8 atoms, 147 k-points, bands at 4 k-points): 5 s on 4 vCPUs (Intel Xeon 6975P-C).", "Our DFT code, r²SCAN DFPT Γ-point phonons, permittivity and Born charges with their ground state (8 atoms, 147 k-points, further k-points of its own for the field's response): 79 s on 4 vCPUs (Intel Xeon 6975P-C).", "pydefect, finite-size charge corrections, 18 runs: 2 to 3 s each on 4 vCPUs, summing to 39 s.", "Our DFT code, DD-RSH-CAM single point of the perfect supercell for the step to the valence-band top (48 atoms, 1 k-point): 13 s on 16 vCPUs (Intel Xeon).", "Our DFT code, DD-RSH-CAM single point with band edges for the step to the valence-band top (8 atoms, 125 k-points): 13 s on 16 vCPUs (Intel Xeon).", "Its runs, timed or not, include those on the perfect crystal, and the semilocal search for the defect's structures."]}}